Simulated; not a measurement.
{"formula": "Tl2SbBr5", "space_group": "C2", "property": "spin–orbit splittings at the band edges", "method": {"name": "r²SCAN with spin–orbit coupling", "program": "dft", "known_error": "In our tests on 11 semiconductors with no atom heavier than tellurium, r²SCAN's split-off energies were typically 5% under the measured ones (in Carrier and Wei, arXiv:cond-mat/0403409), while its gaps are usually too narrow, and its spin splittings have had only one test against measurement (Sakano et al., arXiv:1205.3005)."}, "notes": ["The bands, and so the gap, were made self-consistent with spin–orbit coupling, with no atom moved.", "Coordinates of k are in the reciprocal axes of the conventional cell.", "The remaining notes are on the crystal's structure and ground state.", "Without spin–orbit coupling, the gap in r²SCAN+rVV10 of a halide of Tl or Pb is typically about 10% too narrow."], "caution": "The crystal's structure or ground state is in some doubt; see the notes after the results.", "values": {"r²SCAN_gap_without_the_coupling_eV": 1.61, "r²SCAN_gap_with_the_coupling_eV": 1.52, "valence_top_at": "near k = (0, 0.43, 0.5)", "conduction_bottom_at": "near k = (0.21, 0.51, 0)", "valence_spin_splitting_meV": 61, "conduction_spin_splitting_meV": 4, "conduction_spin_splitting_coefficient_α_eV_Å": "under 0.05"}, "structure": {"cell": {"a": 12.837, "b": 5.915, "c": 9.312, "beta": 117.64}, "sites": [["Tl", "4c", 0.2157, 0, 0.7204], ["Sb", "2a", 0, -0.0041, 0], ["Br", "2a", 0, 0.4385, 0], ["Br", "4c", 0.0455, 0.9948, 0.3221], ["Br", "4c", 0.2433, 0.0004, 0.1153]], "relaxed_in": "r²SCAN+rVV10", "starting_structure": "a calculated one from the Alexandria database"}, "ground_state": {"method": "r²SCAN+rVV10", "program": "dft", "energy_above_hull_meV_per_atom": 78, "magnetic_order": "none"}, "notes_on_the_results": {"notes": ["Without the coupling, neither edge is a threefold level that lies clear of the other bands, so no split-off energy is given.", "Spins at the valence edge: the band's two branches lie 61 meV apart, with their spins along [0 1 0]. The edge is a valley away from the k-points at which time reversal makes them meet, so it has no linear coefficient. Of such points the band comes nearest to the edge at the zone-boundary point k = (0.5, 0.5, −0.5), 42 meV lower, near which its branches part by 2αk, with α of 0.26 eV Å roughly along [2 3 1], 0.10 roughly along [1 −3 2], and next to nothing at right angles to both.", "Spins at the conduction edge: the band's two branches lie 4.3 meV apart. The edge lies 0.161 Å⁻¹ from the zone-boundary point k = (0.5, 0.5, 0), where time reversal makes them meet, and 1.9 meV lower than the band there. Near that point they have no splitting that is linear in k, or one with a coefficient under 0.05 eV Å. The fit gives about 0.049, which is too small to be resolved here.", "The remaining notes are on the crystal's structure and ground state.", "The crystal lies 78 meV per atom above another structure of this formula, one built by analogy with a form of Tl₂PuBr₅, in space group Pnma."]}, "run_times": {"this_property": ["r²SCAN single point, 2 runs (8 atoms): 5 s (30 k-points) and 11 s (162 k-points) on 4 vCPUs (AMD EPYC).", "r²SCAN single point with band energies, 2 runs (8 atoms, 30 k-points): 7 s (bands at 31 k-points) and 15 s (bands at 79 k-points) on 4 vCPUs (AMD EPYC).", "r²SCAN+SOC single point with band energies (8 atoms, 30 k-points, with a search for the band edges over many further k-points): 37 s on 16 vCPUs (Intel Xeon).", "Together these used 12 vCPU-minutes."]}}